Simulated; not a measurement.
{"formula": "La4Zn3Al", "space_group": "R-3m", "property": "relaxed structure and formation energy", "method": {"name": "r²SCAN", "program": "dft", "known_error": "On alloys and other crystals with few anions or none in our tests, it missed measured formation enthalpies by 0.05 eV per atom and volumes by 1.5% on average. Its competing phases and elements may have used one too. Put on one zero, their energies agreed within 0.13 meV per atom in nine of ten, but about one magnetic run in fifty ended in another state."}, "notes": ["A learned potential took the relaxation's first steps, and DFT finished it. No distortion of lower symmetry was looked for, except any that an order of spins or orbitals brings, so the crystal may be unstable against one.", "The hull is built from a list of measured and predicted phases of these elements, in the same method. Most of those were relaxed by a learned potential and then loosely by DFT, which in a few left the potential's cell as it was.", "The states at the Fermi level are averaged over about 0.1 eV.", "A label such as La1 counts that element's sites, in the structure's order.", "The formation energy is relative to double hcp La, hcp Zn and fcc Al.", "Our list of phases has no other structure of this formula, so none was compared."], "values": {"formation_energy_eV_per_atom": -0.339, "energy_above_hull_meV_per_atom": 24, "cohesive_energy_eV_per_atom": 3.31, "band_gap_eV": 0.0, "states_at_fermi_level_per_eV_per_atom": 1.06, "unenhanced_sommerfeld_coefficient_mJ_per_K2_per_mol_of_atoms": 2.5, "density_g_per_cm3": 6.03, "volume_Å3_per_atom": 26.8, "magnetic_order": "none", "dimensions_of_bonding": 3, "is_polar": false, "nearest_neighbours_Å": {"La–Zn": 3.22, "La–Al": 3.28}, "neighbours": {"La1": "5 Zn (1 at 3.22, 3 at 3.23 and 1 at 3.26 Å), 3 Al at 3.28 Å and 6 La (3 at 3.77 and 3 at 3.83 Å)", "La2": "7 Zn (3 at 3.25, 1 at 3.26 and 3 at 3.30 Å), 1 Al at 3.32 Å and 6 La (3 at 3.71 and 3 at 3.77 Å)", "Zn1": "8 La (2 at 3.22 and 6 at 3.25 Å) [cube]", "Zn2": "8 La (3 at 3.23, 2 at 3.26 and 3 at 3.30 Å)", "Al": "8 La (6 at 3.28 and 2 at 3.32 Å)"}, "shortest_distances_of_other_pairs_Å": {"Zn–Al": 3.74, "Zn–Zn": 3.8}, "lowest_mixture_of_other_formulas": [{"formula": "LaZn", "space_group": "Pm-3m", "share_of_atoms": 0.75, "formation_energy_eV_per_atom": -0.329, "structure_is_from": "the Materials Project"}, {"formula": "LaAl", "space_group": "Cmcm", "share_of_atoms": 0.25, "formation_energy_eV_per_atom": -0.466, "structure_is_from": "the Materials Project"}], "energy_above_that_mixture_meV_per_atom": 24}, "structure": {"cell": {"a": 5.331, "c": 26.129}, "sites": [["La", "6c", 0, 0, 0.1232], ["La", "6c", 0, 0, 0.3731], ["Zn", "3a", 0, 0, 0], ["Zn", "6c", 0, 0, 0.2481], ["Al", "3b", 0, 0, 0.5]], "relaxed_in": "r²SCAN", "before_relaxation": {"source": "a calculated one from the Alexandria database", "space_group": "R-3m", "cell": {"a": 5.329, "c": 26.163}, "sites": [["La", "6c", 0, 0, 0.1239], ["La", "6c", 0, 0, 0.374], ["Zn", "3a", 0, 0, 0], ["Zn", "6c", 0, 0, 0.2485], ["Al", "3b", 0, 0, 0.5]]}}, "notes_on_the_results": {"notes": ["The relaxed crystal is itself among the listed phases, one from Alexandria.", "No lower state came from starting with parallel or opposed spins."]}, "run_times": {"relaxation_and_ground_state": ["The learned potential PET-MAD, first guess at the structure, which DFT may not use (8 atoms): 15 s on 4 vCPUs (Intel Xeon).", "r²SCAN single point, 9 runs (8 atoms): from 12 s (242 k-points, light settings) to 29 s (242 k-points, spin-polarised, light settings) on 4 vCPUs (AMD EPYC), summing to 3.5 min.", "r²SCAN single point, 2 runs (16 atoms, 121 k-points, spin-polarised, light settings): 10 to 14 s each on 16 vCPUs (AMD EPYC).", "r²SCAN relaxation (8 atoms, 196 k-points, 4 steps): 7 s on 16 vCPUs (AMD EPYC).", "r²SCAN single point with band energies (8 atoms, 242 k-points, bands at 150 k-points): 12 s on 16 vCPUs (AMD EPYC).", "Together these used 27 vCPU-minutes."]}}